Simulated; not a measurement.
{"formula": "Ca2Sb2S5", "space_group": "P2_1/c", "property": "relaxed structure and formation energy", "method": {"name": "r²SCAN+rVV10", "program": "dft", "known_error": "On compounds with a large volume per atom in our tests, it missed measured formation enthalpies by 0.06 eV per atom and volumes by 1.7% on average. Its competing phases and elements may have used any of our builds. Put on one zero, their energies agreed within 0.13 meV per atom in nine of ten, but about one magnetic run in fifty ended in another state."}, "notes": ["A learned potential took the relaxation's first steps, and DFT finished it. No distortion of lower symmetry was looked for, except any that an order of spins or orbitals brings, so the crystal may be unstable against one.", "The values with spin–orbit coupling rest on a further run, with no atom moved. All the others leave it out.", "The hull is built from a list of measured and predicted phases of these elements, in the same method. Most of those were relaxed by a learned potential and then loosely by DFT, which in a few left the potential's cell as it was.", "A label such as Ca1 counts that element's sites, in the structure's order.", "The formation energy is relative to fcc Ca, rhombohedral Sb and orthorhombic S₈.", "Our list of phases has no other structure of this formula, so none was compared.", "The gap in r²SCAN+rVV10 is typically 20 to 30% too narrow, by our tests."], "structure": {"cell": {"a": 15.04, "b": 5.689, "c": 11.33, "beta": 111.17}, "sites": [["Ca", "4e", 0.1059, 0.2211, 0.3068], ["Ca", "4e", 0.3342, 0.231, 0.1672], ["Sb", "4e", 0.124, 0.7421, 0.5721], ["Sb", "4e", 0.3846, 0.6596, 0.9467], ["S", "4e", 0.0976, 0.7225, 0.2754], ["S", "4e", 0.1209, 0.191, 0.0633], ["S", "4e", 0.2983, 0.7309, 0.1581], ["S", "4e", 0.3044, 0.2206, 0.4033], ["S", "4e", 0.4998, 0.0111, 0.6534]], "relaxed_in": "r²SCAN+rVV10", "before_relaxation": {"source": "a measured one from the Crystallography Open Database", "space_group": "P2_1/c", "cell": {"a": 15.074, "b": 5.694, "c": 11.378, "beta": 110.99}, "sites": [["Ca", "4e", 0.106, 0.22, 0.3078], ["Ca", "4e", 0.3323, 0.2306, 0.1673], ["Sb", "4e", 0.1248, 0.7434, 0.5732], ["Sb", "4e", 0.3856, 0.658, 0.9478], ["S", "4e", 0.0976, 0.7213, 0.2736], ["S", "4e", 0.1206, 0.1878, 0.0637], ["S", "4e", 0.298, 0.7303, 0.1588], ["S", "4e", 0.3049, 0.2188, 0.4043], ["S", "4e", 0.4999, 0.0115, 0.6526]]}}, "values": {"formation_energy_eV_per_atom": -1.281, "energy_above_hull_meV_per_atom": 1, "cohesive_energy_eV_per_atom": 4.1, "band_gap_eV": 1.75, "gap_is_direct": true, "least_direct_gap_eV": 1.75, "density_g_per_cm3": 3.56, "volume_Å3_per_atom": 25.11, "magnetic_order": "none", "formation_energy_with_spin_orbit_eV_per_atom": -1.276, "band_gap_with_spin_orbit_eV": 1.7, "least_direct_gap_with_spin_orbit_eV": 1.7, "dimensions_of_bonding": 3, "is_polar": false, "nearest_neighbours_Å": {"Sb–S": 2.44, "Ca–S": 2.78}, "neighbours": {"Ca1": "6 S at 2.78 to 2.88 Å [CaS₆ octahedron, angles 81 to 106°]", "Ca2": "7 S at 2.87 to 3.00 Å", "Sb1 and Sb2": "5 S (3 at 2.44 to 2.55 and 2 at 3.11 to 3.24 Å) [SbS₃ trigonal pyramid; more S from 3.45 Å]", "S1 and S2": "2 Sb (1 at 2.47 to 2.48 and 1 at 3.23 to 3.24 Å) and 3 Ca at 2.85 to 3.00 Å", "S3": "3 Sb (1 at 2.45, 1 at 3.11 and 1 at 3.14 Å) and 2 Ca at 2.89 Å", "S4": "1 Sb at 2.44 Å and 3 Ca (1 at 2.78 and 2 at 2.87 Å)", "S5": "2 Sb at 2.54 and 2.55 Å (94° apart) and 2 Ca at 2.93 and 2.94 Å"}, "shortest_distances_of_other_pairs_Å": {"Sb–Sb": 3.71, "Ca–Sb": 3.72}, "lowest_mixture_of_other_formulas": [{"formula": "Sb2S3", "space_group": "Pnma", "share_of_atoms": 0.556, "formation_energy_eV_per_atom": -0.319, "structure_is_from": "the Materials Project"}, {"formula": "CaS", "space_group": "Fm-3m", "share_of_atoms": 0.444, "formation_energy_eV_per_atom": -2.485, "structure_is_from": "the Materials Project"}], "energy_above_that_mixture_meV_per_atom": 1}, "measured": ["Measured at an unlisted temperature: a = 15.074 Å, b = 5.694 Å, c = 11.378 Å and β = 110.99° (Revue de Chimie Minerale 18, 218, 1981; COD 1529775). The relaxed volume is 0.8% smaller. In the measured cell, the relaxed fractional coordinates put every atom within 0.03 Å of its measured place.", "Measured: density 3.52 g/cm³ (X-ray density, X-ray diffraction).", "Measured: volume 25.33 Å³/atom (diffraction)."], "notes_on_the_results": {"notes": ["Through its 6 S, Ca1 shares edges with 4 Ca and 4 Sb, and corners with 4 Ca (Ca–S–Ca 164 to 167°) and 3 Sb. Through its 7 S, Ca2 shares faces with 2 Sb, edges with 2 Ca and 2 Sb, and corners with 6 Ca and 4 Sb. Through its 5 S, Sb1 shares edges with 6 Ca, and corners with 2 Ca and 6 Sb (Sb–S–Sb 113 to 176°). Through its 5 S, Sb2 shares faces with 2 Ca, an edge with 1 Sb, and corners with 5 Ca and 4 Sb (Sb–S–Sb 113 to 134°).", "The relaxed crystal is itself among the listed phases, one from the Materials Project, and the Materials Project or the COD lists a sample in its space group.", "No moments survive from a start with parallel spins.", "The band gap is direct, at the zone-boundary point k = (0.5, 0.5, 0). Here k is in the reciprocal axes of the conventional cell."]}, "run_times": {"relaxation_and_ground_state": ["The learned potential PET-MAD, first guess at the structure, which DFT may not use (36 atoms): 10 s on 4 vCPUs (Intel Xeon).", "r²SCAN+rVV10 single point, 2 runs (36 atoms): 13 s (12 k-points, spin-polarised) and 19 s (48 k-points) on 16 vCPUs (AMD EPYC).", "r²SCAN+rVV10 single point (36 atoms, 12 k-points): 28 s on 4 vCPUs (Intel Xeon 6975P-C).", "r²SCAN+rVV10 relaxation (36 atoms, 12 k-points, 7 steps): 24 s on 16 vCPUs (Intel Xeon).", "r²SCAN+rVV10 single point with band energies, 2 runs (36 atoms, 12 k-points): 31 s (bands at 57 k-points) and 31 s (bands at 60 k-points) on 16 vCPUs (AMD EPYC).", "r²SCAN+rVV10 single point with band energies, 2 runs (36 atoms, 12 k-points, bands at 10 k-points): 3 s each on one H100 GPU.", "r²SCAN+rVV10 single point with band energies, 2 runs (36 atoms, 12 k-points): 26 s (bands at 14 k-points) and 47 s (bands at 6 k-points) on 4 vCPUs.", "r²SCAN+rVV10+SOC single point with band energies (36 atoms, 12 k-points, bands at 12 k-points): 45 s on 16 vCPUs (Intel Xeon).", "Together these used 51 vCPU-minutes and 6 s of an H100."]}}